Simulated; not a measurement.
{"formula": "Y3Pd3Al", "space_group": "Cmcm", "property": "relaxed structure and formation energy", "method": {"name": "r²SCAN", "program": "dft", "known_error": "On alloys and other crystals with few anions or none in our tests, it missed measured formation enthalpies by 0.05 eV per atom and volumes by 1.5% on average. Its competing phases and elements may have used any of our builds. Put on one zero, their energies agreed within 0.13 meV per atom in nine of ten, but about one magnetic run in fifty ended in another state."}, "notes": ["A learned potential took the relaxation's first steps, and DFT finished it. No distortion of lower symmetry was looked for, except any that an order of spins or orbitals brings, so the crystal may be unstable against one.", "The hull is built from a list of measured and predicted phases of these elements, in the same method. Most of those were relaxed by a learned potential and then loosely by DFT, which in a few left the potential's cell as it was.", "In our tests the cohesive energies of 22 transition metals missed by 0.4 eV per atom on average, and a compound carries its elements' errors in proportion.", "The states at the Fermi level are averaged over about 0.1 eV.", "A label such as Y1 counts that element's sites, in the structure's order.", "The formation energy is relative to hcp Y (ferromagnetic in r²SCAN, unlike the real metal; the moments lower that metal by about 40 meV per Y atom), fcc Pd (ferromagnetic in r²SCAN, unlike the real metal; the moments lower that metal by about 10 meV per Pd atom) and fcc Al.", "Our list of phases has no other structure of this formula, so none was compared."], "values": {"formation_energy_eV_per_atom": -0.877, "energy_above_hull_meV_per_atom": 42, "cohesive_energy_eV_per_atom": 4.91, "band_gap_eV": 0.0, "states_at_fermi_level_per_eV_per_atom": 0.53, "unenhanced_sommerfeld_coefficient_mJ_per_K2_per_mol_of_atoms": 1.26, "density_g_per_cm3": 6.74, "volume_Å3_per_atom": 21.58, "magnetic_order": "none", "dimensions_of_bonding": 3, "is_polar": false, "nearest_neighbours_Å": {"Pd–Al": 2.53, "Pd–Pd": 2.81, "Y–Pd": 2.92}, "neighbours": {"Y1": "7 Pd (1 at 2.92, 2 at 3.03 and 4 at 3.14 Å), 6 Y (2 at 3.56 and 4 at 3.72 Å) and 2 Al at 3.62 Å", "Y2": "6 Pd at 2.96 to 3.15 Å, 3 Al (2 at 3.33 and 1 at 3.35 Å) and 5 Y (1 at 3.56 and 4 at 3.72 Å)", "Pd1": "2 Pd at 2.81 Å and 7 Y (1 at 2.92, 4 at 2.98 and 2 at 3.03 Å)", "Pd2": "2 Al at 2.53 Å (106° apart), 2 Pd at 2.81 and 3.03 Å and 6 Y at 2.96 to 3.15 Å", "Al": "4 Pd at 2.53 Å and 6 Y (4 at 3.33 and 2 at 3.35 Å)"}, "lowest_mixture_of_other_formulas": [{"formula": "YPd", "space_group": "Cmcm", "share_of_atoms": 0.571, "formation_energy_eV_per_atom": -0.921, "structure_is_from": "the Materials Project"}, {"formula": "YPdAl", "space_group": "Pnma", "share_of_atoms": 0.429, "formation_energy_eV_per_atom": -0.916, "structure_is_from": "the Materials Project"}], "energy_above_that_mixture_meV_per_atom": 42}, "structure": {"cell": {"a": 4.043, "b": 10.341, "c": 14.457}, "sites": [["Y", "4c", 0, 0.0112, 0.25], ["Y", "8f", 0, 0.289, 0.1043], ["Pd", "4c", 0, 0.7292, 0.25], ["Pd", "8f", 0, 0.4255, 0.5901], ["Al", "4a", 0, 0, 0]], "relaxed_in": "r²SCAN", "before_relaxation": {"source": "a calculated one from the Alexandria database", "space_group": "Cmcm", "cell": {"a": 4.06, "b": 10.461, "c": 14.43}, "sites": [["Y", "4c", 0, 0.0127, 0.25], ["Y", "8f", 0, 0.2903, 0.1043], ["Pd", "4c", 0, 0.733, 0.25], ["Pd", "8f", 0, 0.4237, 0.5905], ["Al", "4a", 0, 0, 0]]}}, "notes_on_the_results": {"notes": ["No lower state came from starting with parallel or opposed spins."]}, "run_times": {"relaxation_and_ground_state": ["The learned potential PET-MAD, first guess at the structure, which DFT may not use (14 atoms): 16 s on 4 vCPUs (Intel Xeon).", "r²SCAN single point, 3 runs (14 atoms): from 13 s (180 k-points, light settings) to 41 s (40 k-points, spin-polarised) on 4 vCPUs (Intel Xeon), summing to 71 s.", "r²SCAN single point, 9 runs: from 8 s (14 atoms, 120 k-points, spin-polarised, light settings) to 47 s (28 atoms, 90 k-points, spin-polarised, light settings) on 16 vCPUs, summing to 2.6 min.", "r²SCAN relaxation (14 atoms, 180 k-points, 6 steps): 9 s on 16 vCPUs (AMD EPYC).", "r²SCAN single point with band energies (14 atoms, 160 k-points, bands at 169 k-points): 27 s on 16 vCPUs (Intel Xeon).", "Together these used 58 vCPU-minutes."]}}